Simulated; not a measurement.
{"formula": "ScB12", "space_group": "Fm-3m", "property": "dilute substitutional solute", "of": {"solute": "Cu"}, "method": {"name": "r²SCAN supercell, relaxed in a fixed cell and corrected for its strain", "program": "dft", "known_error": "In pure non-magnetic metals, plain r²SCAN missed 22 measured heats of solution by 0.13 eV on average and up to 0.5, 32 changes of volume by 0.6 Å³ and up to 3.8, with transition metals' the worst, and 18 bindings with a vacancy by 0.07 eV and up to 0.2, and all three heats at saturation were 0.3 to 0.7 eV too high; no compound was checked."}, "notes": ["One atom of Cu took the place of one of Sc or B in a supercell of 104 atoms that repeats every 10.5 Å, and the atoms were relaxed in the fixed cell. Each of two unlike sites was calculated."], "structure": {"cell": {"a": 7.4}, "sites": [["Sc", "4a", 0, 0, 0], ["B", "48i", 0.5, 0.1693, 0.1693]], "relaxed_in": "r²SCAN", "starting_structure": "a measured one from the Crystallography Open Database"}, "values": {"heat_of_solution_from_its_element_eV": null, "heat_of_solution_at_saturation_eV": null, "change_of_volume_Å3_per_solute_atom": null, "strongest_binding_with_a_neighbouring_vacancy_eV": null}, "ground_state": {"method": "r²SCAN", "program": "dft", "energy_above_hull_meV_per_atom": 0, "magnetic_order": "none"}, "notes_on_the_results": {"notes": ["With the Cu on Sc, a check fails. One Sc lies 7.4 Å away, about as far as the supercell reaches, yet its bond to one B, which is 5.1 Å from the defect, goes from 2.91 to 3.18 Å. So the distortion may be that of the defect and its copies together, and a lone one's may differ. With a vacancy of B at 2.75 Å, a check fails. One Sc lies 5.1 Å away, about as far as the supercell reaches, yet its bond to one B, which is 5.1 Å from the defect, goes from 2.82 to 3.12 Å. So the distortion may be that of the defect and its copies together, and a lone one's may differ. So the numbers below are only as calculated, and none counts as a value.", "Its heat of solution on Sc is 2.28 eV, counted from fcc Cu (space group Fm-3m). That is for the growth of the host that favours the solute most, with a chemical potential, counted from the element at 0 K, of −2.95 eV for Sc, in equilibrium with elemental B. The heat would be 2.53 eV on B, in the growth that favours each. So those differences needn't be site preferences. The Cu prefers the site of Sc to that of B by 0.27 eV where the host is grown poorest in Sc, and the site of B to that of Sc by 0.04 eV where it is poorest in B. None of the compounds of Cu that were calculated would form first in that growth, so the heat at saturation is the same. The higher the heat at saturation, the less dissolves.", "With the Cu on Sc, relaxing moves the nearest atoms: 24 B by between 0.29 Å inwards and 0.30 Å outwards. The Cu ends 0.86 Å off the site, and as nearest neighbours has 9 B at 2.16 to 2.50 Å. By the cell's stress and the host's bulk modulus, each atom of Cu would shrink the crystal by 2.7 Å³, or 35% of a mean atom's volume. The solute is set against the supercell relaxed without it, which lies 0.06 eV under the undistorted crystal. The Cu has next to no moment.", "On B the Cu would change the volume by +1.0 Å³, and has 6 B at 1.94 to 2.19 Å.", "Its binding energy with a vacancy of B at 2.75 Å is 0.53 eV, so they attract. There the Cu, which is on Sc, moves 0.72 Å towards the empty site, which is 26% of the way. That is counted from the solute and the vacancy in cells of their own, with every cell corrected for its strain. Each cell is also set against the host as that relaxes once the cell's defects are undone. Against the undistorted host, the binding of 0.53 eV would be 0.46 eV. The binding of 0.53 eV is counted from cells with net moments of 0.0 μB for the pair, 0.4 for the lone vacancy and 0.0 for the lone Cu, which the real crystal may lack.", "No site between the atoms was calculated. Each cell was relaxed again after the Cu, or a lone vacancy's neighbour, had been pushed 0.3 Å off its place, so that no symmetry could hold it. That lowered the cell's energy by 1.10 eV for the lone Cu on Sc, 1.02 eV for the lone Cu on B and 0.11 eV for the lone vacancy of B, and the results above are for those forms. A lower form may still have been missed. Zero-point motion and the entropy of vibrations are left out."]}, "run_times": {"this_property": ["Choice of a supercell: 2 s on 16 vCPUs (AMD EPYC).", "r²SCAN single point, 3 runs (13 atoms, 12×12×12 k-mesh): 8 to 10 s each on 4 vCPUs (AMD EPYC), summing to 27 s.", "r²SCAN single point, 21 runs: from 16 s (104 atoms, 3×3×3 k-mesh, spin-polarised) to 7.9 min (103 atoms, 6×6×6 k-mesh, spin-polarised) on 16 vCPUs (AMD EPYC), summing to 47 min.", "r²SCAN relaxation in a fixed cell, 16 runs (3×3×3 k-mesh): from 11 s (104 atoms, 4 steps) to 1.9 min (103 atoms, spin-polarised, 6 steps) on 16 vCPUs (AMD EPYC), summing to 16 min.", "Together these used 17 vCPU-hours.", "Its runs, timed or not, include those on the perfect crystal, but not any shared ones behind its elements' energies and its competing phases."]}}